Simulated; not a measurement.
{"fragment": "C2", "formula": "C2", "face": "NiAl(110)", "about": "Part of a network of reactions for the thermal atomic layer deposition of NiAl on itself. The slab was cut from the crystal at rev-vdW-DF2's lattice (a = 2.881 Å), and is 6.2 Å thick, with its lowest 50% of atoms held and Al and Ni outermost. In rev-vdW-DF2 it had the lowest surface energy of 8 endings of 5 low-index faces that aren't polar, each in its smallest cell, at chemical potentials midway between those of the film's equilibria with its two neighbouring solids. In rev-vdW-DF2's tests of this slab with Cl, CO and an adatom, a finer k-mesh than the energies' moved an energy of adsorption by up to 0.02 eV (1.2%), a wider cell (where the site was the same) by 0.01 eV (1.1%), and more held layers by 0.04 eV (2.9%), where the percentages are of those energies' mean size.", "method": "Plane-wave PAW DFT. rev-vdW-DF2 made the structures and vibrations, from starts that learned potentials proposed, and r²SCAN+rVV10, optB88-vdW and RPBE are single points on those structures. optB88-vdW is close kin to rev-vdW-DF2, so their agreement shows little, and RPBE has no dispersion, so it binds large fragments too weakly. A star marks what is adsorbed. Each fragment is alone in its cell on a clean face, where a film that grows is crowded and rough. Energies are electronic, with no zero-point energy unless they say so. The slab is Al32Ni32, with its lowest 32 atoms held, in a cell of 0.94 nm² by 20 Å, with a dipole correction. Its k-mesh is 2×2 shifted for structures and 3×3 for energies, which are extrapolated from a Gaussian smearing of 0.2 eV. Each energy had a search for lower electronic states. rev-vdW-DF2's also tested for a magnet, and the other methods have spin only where it found one. Free molecules and solids were relaxed in rev-vdW-DF2 too, in cells and meshes of their own, and each method has one cutoff for them and the slab. Atoms count as bonded within 1.22 times the sum of their covalent radii plus 0.1 Å, and hollows of different stacking aren't told apart. Wavenumbers are with the slab held still, so by the reduced mass the stretch of a bond to one of its atoms is too low, by up to about half where that atom is much the lighter.", "search": "The learned potential PET-MAD relaxed 40 starts, which were made by docking it at random sites. It then tried 16 changes to the lowest. Another learned potential relaxed 48 more starts. DFT relaxed 3 of the proposed structures.", "known_errors": ["Against 9 binding energies of H, O and small molecules on Ru, Rh and Ir, derived from measurements, the mean absolute error was 0.33 eV (29% of the mean size) in rev-vdW-DF2, 0.49 (43%) in r²SCAN+rVV10, 0.33 (29%) in optB88-vdW and 0.29 (25%) in RPBE. In rev-vdW-DF2, all of them were too strong. RPBE's error is mostly that of NH₃ and two alkanes, which it binds too weakly or not at all. In rev-vdW-DF2, 7 differences between them of over 0.2 eV (0.61 on average) were 25% off, and 100% had the right sign. So rev-vdW-DF2 missed our pass mark (0.2 eV and 25%, with differences under 50% off and 85% right in sign). Trends between faces are barely tested. No measured case had a halogen, a precursor or a large ligand, or was on Mo or a compound.", "No measured case had B, Si, P, a bare cluster or a C–C scission, and the error in an energy of formation grows with each atom.", "A random 75 early fragments were searched again, about three times as hard and from another seed. In rev-vdW-DF2 that found a state over 0.1 eV lower (3% of a mean formation energy) in 6 of them, by at most 0.8 eV. The larger ones among them had had about 50 to 65 starts on PET-MAD, where later ones have 112."], "formation_energy_eV": {"reaction": "2 CH4(g) → C2* + 4 H2(g)", "rev-vdW-DF2": 3.75, "r²SCAN+rVV10": 3.95, "optB88-vdW": 3.68, "RPBE": 4.42, "range": "0.74 eV, 19% of their mean size (0.27 eV without RPBE)", "signs": "agree"}, "formation_energy_per_atom_eV": {"rev-vdW-DF2": 1.87, "r²SCAN+rVV10": 1.98, "optB88-vdW": 1.84, "RPBE": 2.21}, "in_rev-vdW-DF2": {"bonded": "C to 1 Al and 2 Ni (×2)", "bonds_to_the_slab_Å": {"C1–Al(s)": [1.94], "C1–Ni(s)": [2.12, 2.12], "C2–Al(s)": [1.94], "C2–Ni(s)": [2.12, 2.12]}, "own_bonds_Å": {"C1–C2": 1.3}, "bader_charge_e": -1.72, "bader_charges_e": {"C1": -0.86, "C2": -0.86}, "work_function_eV": {"clean": 4.89, "with_it": 5.04}, "d_band_centre_of_the_bonded_atoms_when_clean_eV": -1.53, "largest_move_of_a_slab_atom_Å": 0.25, "wavenumbers_cm-1": "287 333 341 381 529 1664", "poses_and_their_eV_above_it_on_the_structures_mesh": [["C to 1 Al and 2 Ni (×2)", 0.0], ["C to 1 Al and 2 Ni; C to 2 Al and 1 Ni", 0.44], ["C to 2 Al and 1 Ni (×2)", 0.53]], "structure_Å": "C1 0.00 0.00 1.22; C2 1.06 -0.75 1.22; Al(s) -1.31 0.93 0.13; Ni(s) 1.39 0.85 -0.13; Ni(s) -0.34 -1.60 -0.13; Al(s) 2.37 -1.67 0.13"}, "run_times": ["a search for a fragment's poses with the learned potential PET-MAD (66 atoms): 101 s on 16 vCPUs (AMD EPYC).", "relaxations with a learned potential, and not DFT (66 atoms): 3 s on one shared H100.", "rev-vdW-DF2 relaxation of a slab, 4 runs (64 to 66 atoms): 20 to 43 s each on 16 vCPUs (AMD EPYC).", "rev-vdW-DF2 single point on a slab, with a search for lower electronic states, 3 runs (64 to 66 atoms): 11 to 121 s each on 16 vCPUs (AMD EPYC).", "r²SCAN+rVV10 single point on a slab, with a search for lower electronic states, 2 runs (64 to 66 atoms): 55 to 64 s each on 16 vCPUs (AMD EPYC).", "optB88-vdW single point on a slab, with a search for lower electronic states, 2 runs (64 to 66 atoms): 19 to 20 s each on 16 vCPUs (AMD EPYC).", "RPBE single point on a slab, with a search for lower electronic states, 2 runs (64 to 66 atoms): 16 to 19 s each on 16 vCPUs (AMD EPYC).", "rev-vdW-DF2 force constants of an adsorbate by finite differences in the DFT code (66 atoms): 90 s on 16 vCPUs (AMD EPYC)."]}